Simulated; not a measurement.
{"formula": "CeRhIn5", "space_group": "P4/mmm", "property": "relaxed structure and ground state", "method": {"name": "RPBE", "program": "dft", "in_general": "The crystal is relaxed with density functional theory in a plane-wave PAW code, using RPBE, a GGA functional, with spin. DFT starts from a learned potential's guess (PET-MAD or PET-OMat) where that lies near the starting structure, and from the starting structure too where the guess goes far. A few collinear magnetic orders are tried wherever a moment survives, and the relaxation keeps the starting symmetry unless such an order lowers it. All this is at 0 K, for perfectly ordered crystals, without zero-point energy, spin–orbit coupling, a Hubbard U or long-range dispersion forces."}, "notes": ["Ce's 4f electrons are in the valence. Functionals often place such levels poorly, and we haven't tested RPBE on them."], "caution": "Some of these results are doubtful; see the notes after them.", "structure": {"cell": {"a": 4.766, "c": 7.659}, "sites": [["Ce", "1a", 0, 0, 0], ["Rh", "1b", 0, 0, 0.5], ["In", "1c", 0.5, 0.5, 0], ["In", "4i", 0, 0.5, 0.304]], "relaxed_in": "RPBE", "starting_structure": "a calculated one from the Materials Project", "before_relaxation": {"space_group": "P4/mmm", "cell": {"a": 4.696, "c": 7.536}, "sites": [["Ce", "1a", 0, 0, 0], ["Rh", "1b", 0, 0, 0.5], ["In", "1c", 0.5, 0.5, 0], ["In", "4i", 0, 0.5, 0.3048]]}}, "values": {"volume_Å3_per_atom": 24.85, "density_g_per_cm3": 7.8, "formation_energy_eV_per_atom": -0.426, "band_gap_eV": 0.0, "magnetic_order": "antiferromagnetic", "net_spin_moment_μB_per_formula_unit": 0.0, "largest_atomic_spin_moment_μB": 0.82}, "notes_on_the_results": {"notes": ["Relaxed CeRhIn₅: space group P4/mmm, 7 atoms in the primitive cell, 24.85 Å³ per atom, 7.80 g/cm³", "Neighbours: Ce has 12 In (8 at 3.33 and 4 at 3.37 Å). Rh has 8 In at 2.82 Å [cube]. In1 has 8 In at 3.33 Å and 4 Ce at 3.37 Å [cuboctahedron]. In2 has 2 Rh at 2.82 Å, 7 In (1 at 3.00, 2 at 3.33 and 4 at 3.37 Å) and 2 Ce at 3.33 Å. The shortest Ce–Rh distance is 3.83 Å.", "Formation energy: −0.426 eV per atom, from fcc Ce (space group Fm-3m), fcc Rh (space group Fm-3m) and tetragonal In (space group I4/mmm).", "Magnetism: undecided, since the lowest states are too close to rank with confidence. One has a net moment of 0.9 μB per formula unit, and the results here are for another, which is antiferromagnetic, with no net moment. Spins are opposed in all of the Ce–Ce pairs at 4.77 Å and in none at 6.74 Å. The spins form alternating (110) layers, 3.4 Å apart. The moments within atomic spheres, whose radii are about 0.4 of each atom's shortest bond and so grow with it, are Ce ±0.82 μB.", "This is the lowest state found from seven collinear starts. On the structure relaxed from parallel spins, rougher runs with fewer k-points give the states these energies in meV per Ce, by the share of Ce–Ce pairs that are opposed: parallel, 0; this order (all at 4.77 Å and none at 7.66 Å), +3.5; all at 4.77 Å and all at 7.66 Å, +3.7; half at 4.77 Å and none at 7.66 Å, +5.2. With the full k-points, and relaxed only where that promised a gain, this state lies 0.8 meV per Ce below parallel spins. Relaxing this order promised next to no gain, so its structure is the one to which the parallel start relaxed. The list leaves out further states, from +7.4 up.", "Band gap (RPBE): none, so it is a metal. The density of states at the Fermi level, averaged over about 0.1 eV, is 1.18 per eV per atom."]}, "run_times": {"this_calculation": ["RPBE single point, 11 runs: from 10 s (7 atoms, 192 k-points, light settings) to 9.6 min (14 atoms, 256 k-points, spin-polarised) on 4 vCPUs (Intel Xeon), summing to 24 min.", "RPBE single point, 6 runs (spin-polarised): from 15 s (7 atoms, 256 k-points, light settings) to 2.9 min (14 atoms, 256 k-points) on 16 vCPUs (AMD EPYC), summing to 6.5 min.", "RPBE relaxation (7 atoms, 256 k-points, spin-polarised, 6 steps): 2.4 min on 4 vCPUs (Intel Xeon).", "RPBE single point with band energies, 2 runs (14 atoms, 256 k-points, bands at 88 k-points, spin-polarised): 44 to 89 s each on 16 vCPUs (AMD EPYC).", "Together these used 4.1 vCPU-hours."]}}